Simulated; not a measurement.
{"formula": "ZnTe", "space_group": "F-43m", "property": "lattice thermal conductivity", "of": {"temperature_K": 600}, "method": {"name": "the phonons' Boltzmann equation with three-phonon, four-phonon and isotope scattering, and wave-like tunnelling between branches, on forces from r²SCAN+rVV10", "program": "The DFT code, phono3py 4.13 and FourPhonon 1.3, with our own scripts for the force constants", "known_error": "In our tests near 300 K, some in PBEsol, crystals that were too anharmonic for this method or had imaginary modes came out at 0.3 to 4 times the measured value."}, "notes": ["Wavevectors q are in the reciprocal axes of the conventional cell.", "The values leave out spin–orbit coupling.", "The remaining notes are on the crystal's structure and ground state.", "The gap in r²SCAN+rVV10 is typically 20 to 30% too narrow, by our tests.", "With spin–orbit coupling a gap in r²SCAN+rVV10 is usually too narrow, so it needn't be nearer the real one than the gap without."], "caution": "Some of these results are doubtful; see the notes after them.", "values": {"conductivity_W_per_m_K": null}, "structure": {"cell": {"a": 6.082}, "sites": [["Zn", "4a", 0, 0, 0], ["Te", "4c", 0.25, 0.25, 0.25]], "relaxed_in": "r²SCAN+rVV10", "starting_structure": "a measured one from the Crystallography Open Database"}, "measured": ["The measured thermal conductivity of the lattice is 18 W/(m K), at 300 K (quoted by Toher et al., arXiv:1407.7789, 2014).", "Defects scatter too, so a real sample's value tends to lie below a perfect crystal's."], "ground_state": {"method": "r²SCAN+rVV10", "program": "dft", "energy_above_hull_meV_per_atom": 0, "magnetic_order": "none"}, "notes_on_the_results": {"notes": ["The conductivity isn't settled at 600 K, since in displacements as large as thermal motion's the cubic forces are 31.0% of the harmonic ones, and we trust this perturbation theory only up to 30%. The fitted force constants give no imaginary phonon.", "The solution itself came to 8.28 W/(m K), as a mean over directions. That and the figures below may be far off, and count as no values. In our tests, crystals that were too anharmonic mostly came out at 0.4 to 0.9 times their measured conductivities, but CuI at 4 times. The force constants were fitted to the forces in 76 randomly displaced supercells, with Born charges found by perturbation theory with r²SCAN.", "The heat capacity is 1.46 MJ/(m³ K). In displacements as large as classical thermal motion's, the cubic forces are 31% of the harmonic ones. The strongest bonds set that figure, which says little of a loosely held atom. Over all the modes, most of which carry little heat, the phonons' widths are on average 3.1% of their frequencies, and would be 1.3% without four-phonon scattering. Four-phonon collisions make 38% of the scattering of those that carry the heat.", "Half of the heat is carried by phonons below 33 cm⁻¹, and nine tenths below 79, in a spectrum that reaches 207 and whose widest gap runs from 145 to 165. Half is carried by free paths of over 180 nm, in modes that hold 1.00% of the heat capacity. Half is carried by phonons that are faster than 2.1 km/s, and half by those that live longer than 96 ps. These medians follow whichever modes still carry the heat, so more scattering can raise them.", "By frequency, 18% of the heat is carried below 20 cm⁻¹, and from there, in steps of 10 cm⁻¹, the shares are 26, 21, 9, 7, 6, 4, 3 and 3%, with 4% above 100. By branch, counted from the lowest at each wavevector, they are 30, 34, 36, 0, 0 and 0%.", "These are the 8 modes with the largest shares of the heat on this mesh of 9,261 wavevectors, each with its number of equivalent wavevectors, its frequency, speed and lifetime, and their joint share: branch 3 at q = (2/21, 2/21, 0), ×12, 29 cm⁻¹, 3.8 km/s, 280 ps, 6.6%; branch 3 at q = (1/7, 1/21, 1/21), ×24, 33 cm⁻¹, 3.9 km/s, 110 ps, 4.9%; branch 3 at q = (1/21, 1/21, 1/21), ×8, 19 cm⁻¹, 4.2 km/s, 130 ps, 3.2%; branch 2 at q = (1/7, 1/7, 1/21), ×24, 26 cm⁻¹, 2.4 km/s, 190 ps, 3.0%; branch 3 at q = (2/21, 0, 0), ×6, 19 cm⁻¹, 3.6 km/s, 210 ps, 2.7%; branch 2 at q = (4/21, 2/21, 0), ×24, 28 cm⁻¹, 2.1 km/s, 190 ps, 2.4%; branch 1 at q = (5/21, 1/7, 1/21), ×48, 27 cm⁻¹, 1.9 km/s, 130 ps, 2.3%; branch 2 at q = (1/7, 1/21, 1/21), ×24, 19 cm⁻¹, 2.1 km/s, 140 ps, 1.9%. The modes nearest Γ also stand for the longer waves that the mesh misses, so their shares, and those of the lowest frequencies, depend on the mesh. The four-phonon rates are sampled at random, so the lifetime and share of a mode that is scattered mostly that way can be far off.", "It would be 91% higher without four-phonon scattering, 2% higher with one isotope of each element, and 1% lower by relaxation times, which treat every collision as resisting the flow. The rise without four-phonon scattering is more than those collisions' share suggests, partly since it rests on modes with little other scattering, which are sampled coarsely. Tunnelling between modes gives 1% of it, or 0.12 W/(m K), which is left out of the shares of the heat above. Tunnelling isn't calculated again for any figure in grains, with one isotope or without four-phonon scattering. Our own correction for the longest sound waves, which phono3py's mesh samples poorly, gives 8% of the conductivity. In grains of 100 nm, whose walls scatter every phonon, it is 3.91 W/(m K), or 47% as much.", "A separate calculation of its harmonic spectrum, by frozen waves, found no imaginary mode at its own wavevectors."]}, "run_times": {"this_property": ["Drawing of randomly displaced supercells: 1 s on 4 vCPUs (AMD EPYC).", "r²SCAN+rVV10 single point, 44 runs: from 14 s (24 atoms, 12 k-points) to 71 s (30 atoms, 3×3×3 k-mesh) on 16 vCPUs, summing to 21 min.", "r²SCAN+rVV10 single point, 36 runs: from 24 s (16 atoms, 12 k-points) to 99 s (26 atoms, 9 k-points) on 4 vCPUs (AMD EPYC), summing to 33 min.", "r²SCAN DFPT permittivity and Born charges with their ground state (2 atoms, 7×7×7 k-mesh, 8×8×8 k-mesh for the field's response in a reduced basis): 26 s on 4 vCPUs (Intel Xeon).", "phono3py and FourPhonon, phonon Boltzmann transport with three-phonon scattering and randomly sampled four-phonon processes, after a fit of force constants to given forces (2 atoms, 9,261 three-phonon q-points): 87 s on 16 vCPUs (AMD EPYC).", "Together these used 8.2 vCPU-hours."]}}